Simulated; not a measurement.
{"title": "BCl₃(g) → BCl₂* + Cl*, at the two atoms of one dimer (bare Si and bare Ge) on otherwise H-covered Si(001)-2×1", "sort": "dissociative adsorption", "process": "epitaxy on Si from the vapour, or its doping, pretreatment or contamination", "equation": "BCl₃(g) → BCl₂* + Cl*", "surface": "H-covered Si(001)-2×1: rows of dimers, eight to a cell. Each dangling bond bears H, except at the reacting site. The site is the two atoms of one dimer (Si and Ge), which are bare. What it costs to uncover a site isn't counted. In the equation, * marks a group on the surface.", "molecules": ["boron trichloride"], "series": [{"series": "dissociative adsorption, as the reaction changes (crystal: Si; face: (001)-2×1; cover of the other sites: H; at the two atoms of one dimer (bare Si and bare Ge))", "what_changes": "the reaction", "here": "BCl₃(g) → BCl₂* + Cl*"}, {"series": "dissociative adsorption, as the site's atoms change (reaction: BCl₃(g) → BCl₂* + Cl*; crystal: Si; face: (001)-2×1; cover of the other sites: H; site: the two atoms of one dimer)", "what_changes": "the site's atoms", "here": "at the two atoms of one dimer (bare Si and bare Ge)"}, {"series": "dissociative adsorption, as the site changes (reaction: BCl₃(g) → BCl₂* + Cl*; crystal: Si; face: (001)-2×1; cover of the other sites: H; site's atoms: Si and Ge)", "what_changes": "the site", "here": "at the two atoms of one dimer (bare Si and bare Ge)"}], "method": {"slab": "The slab has 7 atomic layers, and was built at the bulk's r²SCAN+rVV10 lattice constants. Its lowest two layers are held, as is the underside's ending of H. The top's reconstruction and cover were chosen, and weren't tested against others. For this record DFT relaxed all but the 64 held atoms of the slab's 158 (GeSi₁₁₁H₄₆), in a periodic cell of 15.37 by 15.37 Å at 90° (2.36 nm²) that is 25 Å high.", "dft": "Plane-wave PAW DFT in our DFT code, with a cutoff of 510 eV (around which the plane waves fade out), the single k-point (0.25, 0.25), Gaussian smearing of 0.02 eV and a dipole correction. Each gas is one molecule in a box, at the same cutoff. Structures were converged on r²SCAN+rVV10's own forces, to 0.03 eV/Å unless a doubt says otherwise, by our optimiser, in which a learned potential only chooses the next point. Each energy is then a single point with a search for lower electronic states, magnetic ones included. The values in HSE06-D3(BJ), rev-vdW-DF2, RPBE and ωB97M-V are such single points on r²SCAN+rVV10's structures, and not those methods' own minima or saddles. RPBE has no dispersion term, so can put a state that dispersion binds, as it does a large adsorbed molecule, far too high.", "search": "Paths were searched with the potential PET-MAD (PET-MAD-S 1.6, learned from r²SCAN without spin), with D3(BJ) added. From 2 choices of reacting atoms it relaxed 101 poses with the bonds half made, tried to climb from 8 of them to saddles, and drove the bonds from 10 other starts, and found 14 paths, repeats included. The choices were of these sorts: BCl₂ goes to the Si atom and Cl to the Ge atom; BCl₂ goes to the Ge atom and Cl to the Si atom. One of the lowest paths was then tried in DFT. A lower path, or another reaction altogether, may exist. Any barrier between the gas and the path's start wasn't searched for in DFT.", "zero_point_terms": "They are harmonic, from the vibrations of 10 atoms at and around the reacting bonds, with all the others held. Each is for r²SCAN+rVV10's own states, and needn't suit a method whose value is between others.", "warnings": "The optimiser's points go through the program's interface for dynamics, which can warn of a trajectory's energy whenever the search jumps to an unrelated structure. A real change of electronic state at a given structure shows against its single point, and is then listed as a doubt."}, "known_errors": ["This sort of step missed our check against measurements. Against 3 measured activation energies of hydrides' and HCl's sticking on Si(001) and Ge(001), with zero-point terms added and the lowest of our mechanisms for each, r²SCAN+rVV10 was off by 0.33 eV on average (98% of their mean size), and too low in each. On the same structures the error was 0.26 eV (77%) in HSE06-D3(BJ), 0.21 eV (62%) in rev-vdW-DF2, 0.19 eV (57%) in RPBE. An apparent activation energy of sticking is only a rough measure of the saddle's energy from the gas.", "In 94 random steps of this kind, a second search with two to four times the tries found a path more than 0.1 eV lower, or one with no barrier, in 6, where barriers averaged 1.0 eV. Six slower ones hadn't ended, and neither search can find a mechanism that wasn't among its routes.", "On our structures, mostly of non-metals, VASP's single points repeated 133 of r²SCAN+rVV10's barriers to 0.008 eV on average (1% of their mean size), and 159 reaction energies to 0.012 eV (1%). A finer k-mesh moved such values by under 0.01 eV on average (under 1%), and by 0.17 eV at most.", "Energies are electronic ones, extrapolated to no smearing, with no zero-point, thermal or entropy terms and no spin–orbit coupling. They hold for this slab and coverage, and the slab's size wasn't varied for this case."], "reacting_bonds": {"site_and_mechanism": "BCl₂ goes to the Ge atom and Cl to the Si atom", "bonds_to_form": ["B159–Ge12", "Cl160–Si11"], "bonds_to_break": ["B159–Cl160"]}, "outcome": "No barrier was found along this path. DFT followed it downhill to the reacted state. It starts 0.38 eV below the reactants apart, with the gas's nearest atom 3.0 Å from one of the surface's. That took a rough scan of the bonds' lengths out of a shallow minimum, which rose by no more than 0.02 eV.", "values": [{"quantity": "barrier from the path's start to its end", "definition": "No saddle was found, in r²SCAN+rVV10. The other methods didn't test that.", "eV": {"r²SCAN+rVV10": 0.0}}, {"quantity": "adsorption energy", "definition": "The energy of the path's start less that of the reactants apart. It's negative where the gas binds, before it reacts. Only places near the reacting sites were searched.", "eV": {"r²SCAN+rVV10": -0.38, "HSE06-D3(BJ)": -0.5, "rev-vdW-DF2": -0.38, "RPBE": 0.18, "ωB97M-V": -0.5}, "agreement": "The slab's 4 methods with dispersion agree on the sign, and span 0.12 eV, or 32% of r²SCAN+rVV10's value. RPBE, without dispersion, has the opposite sign to r²SCAN+rVV10.", "zero_point_term_to_add_eV": {"r²SCAN+rVV10": 0.01}}, {"quantity": "reaction energy", "definition": "The energy of the path's end less that of the reactants apart. It's negative where the step releases energy. The product is the minimum in which this path ends, and may not be the lowest.", "eV": {"r²SCAN+rVV10": -2.09, "HSE06-D3(BJ)": -2.19, "rev-vdW-DF2": -1.82, "RPBE": -1.19, "ωB97M-V": -2.26}, "agreement": "The slab's 4 methods with dispersion agree on the sign, and span 0.44 eV, or 21% of r²SCAN+rVV10's value. RPBE, without dispersion, has the same sign as r²SCAN+rVV10.", "zero_point_term_to_add_eV": {"r²SCAN+rVV10": 0.03}}], "notes": ["DFT's first path had no barrier, and ended on the surface, before anything left, at -1.86 eV from the reactants apart in r²SCAN+rVV10. It then tried the proposed paths whose products the potential put lower. This record gives the second path. The first's last energy is -1.86 eV.", "HSE06-D3(BJ)'s values are less sure, since the program warned of the surface before the step and the path's start (dispersion reference change)."], "states": {"about": "All of these are r²SCAN+rVV10's, unless a key names another method. An atom's number is its place in the cell, and a bonded neighbour is any atom within about 1.3 times the sum of the covalent radii, which at a saddle can be a mere contact. Energies count from the surface before the step, with any arriving gas far away. Bader's charges are left out where their basins were doubtful, and on a slab with covalent bonds between like atoms, where their signs can mislead. Löwdin's are on another scale, and are too positive by the electrons that their orbitals miss, as their mean shows. A slab's gap and edges are those of the whole thin slab at its k-points, surface states and underside included, so they aren't the material's own. Those points omit Γ, so they can overstate even the slab's gap, and serve only to compare states. Where a molecule has no bound empty level, its LUMO is a state of its box. The dipole is the whole cell's, and is positive where its positive end is on top.", "in_order": [{"state": "the surface before the step", "is": "a minimum", "bonded_neighbours_Å": {"Si11": "Si23 2.33, Si27 2.33, Ge12 2.40", "Ge12": "Si11 2.40, Si24 2.46, Si28 2.46"}, "loewdin_charges_e": {"Si11": 0.26, "Ge12": -0.19, "mean of all atoms": 0.04}, "gap_eV": {"r²SCAN+rVV10": 1.22, "HSE06-D3(BJ)": 1.63}, "band_edges_from_the_vacuum_eV": {"r²SCAN+rVV10": {"highest_filled": -5.27, "lowest_empty": -4.05}, "HSE06-D3(BJ)": {"highest_filled": -5.46, "lowest_empty": -3.83}}, "dipole_e_Å": 0.15}, {"state": "the arriving gas", "is": "a molecule of BCl₃", "lengths_Å": {"B159–Cl160": 1.74}, "bonded_neighbours_Å": {"B159": "Cl160 1.74, Cl161 1.74, Cl162 1.74", "Cl160": "B159 1.74"}, "loewdin_charges_e": {"B159": 0.2, "Cl160": 0.01, "mean of all atoms": 0.06}, "homo_lumo_gap_eV": {"r²SCAN+rVV10": 5.6, "HSE06-D3(BJ)": 6.52}}, {"state": "the path's start", "is": "a minimum", "energy_eV": -0.38, "lengths_Å": {"B159–Ge12": 3.64, "Cl160–Si11": 3.02, "B159–Cl160": 1.77}, "bonded_neighbours_Å": {"Si11": "Si23 2.33, Si27 2.33, Ge12 2.42", "Ge12": "Si11 2.42, Si24 2.46, Si28 2.46", "B159": "Cl162 1.73, Cl161 1.73, Cl160 1.77", "Cl160": "B159 1.77"}, "loewdin_charges_e": {"Si11": 0.26, "Ge12": -0.23, "B159": 0.18, "Cl160": 0.03, "mean of all atoms": 0.04}, "gap_eV": {"r²SCAN+rVV10": 1.39, "HSE06-D3(BJ)": 1.81}, "dipole_e_Å": 0.29}, {"state": "the path's end", "is": "a minimum", "energy_eV": -2.09, "lengths_Å": {"B159–Ge12": 2.05, "Cl160–Si11": 2.09, "B159–Cl160": 3.62}, "bonded_neighbours_Å": {"Si11": "Cl160 2.09, Si23 2.35, Si27 2.35, Ge12 2.47", "Ge12": "B159 2.05, Si24 2.40, Si28 2.40, Si11 2.47", "B159": "Cl162 1.74, Cl161 1.74, Ge12 2.05", "Cl160": "Si11 2.09"}, "loewdin_charges_e": {"Si11": 0.4, "Ge12": 0.01, "B159": 0.03, "Cl160": -0.24, "mean of all atoms": 0.04}, "gap_eV": {"r²SCAN+rVV10": 1.97, "HSE06-D3(BJ)": 2.43}, "dipole_e_Å": 0.03}]}, "structures": {"about": "Positions in Å of the reacting groups and the atoms that hold them, with the vacuum along +z. The slab is periodic in its plane, so two bonded atoms may be printed a cell apart. The minima and saddles are r²SCAN+rVV10's.", "the path's start": "Si11 8.73 7.69 14.58; Ge12 11.02 7.68 15.37; Si23 7.79 5.73 13.75; Si24 11.42 5.82 13.81; Si27 7.79 9.65 13.74; Si28 11.42 9.55 13.81; B159 8.61 7.72 18.09; Cl160 7.13 7.71 17.13; Cl161 9.30 9.25 18.55; Cl162 9.29 6.22 18.61", "the path's end": "Si11 8.38 7.69 14.95; Ge12 10.84 7.69 15.05; Si23 7.80 5.74 13.76; Si24 11.43 5.73 13.79; Si27 7.80 9.63 13.76; Si28 11.43 9.64 13.79; B159 11.19 7.69 17.08; Cl160 7.58 7.69 16.88; Cl161 11.27 9.19 17.97; Cl162 11.27 6.19 17.97"}, "run_times": ["relaxations with the learned potential PET-MAD and D3(BJ) (158 atoms): 25 s on 8 vCPUs (Intel Xeon).", "r²SCAN+rVV10 relaxation in our DFT code, with the learned potential PET-MAD choosing the steps, 6 runs (158 to 162 atoms): 40 to 435 s each on 16 vCPUs (AMD EPYC, Intel Xeon).", "r²SCAN+rVV10 single point in our DFT code, with a search for lower electronic states, 10 runs (158 to 162 atoms): 94 to 249 s each on 16 vCPUs (AMD EPYC, Intel Xeon).", "search for the step's paths with the learned potential PET-MAD and D3(BJ) (162 atoms): 3,344 s on 16 vCPUs (AMD EPYC).", "r²SCAN+rVV10 relaxation of a molecule in our DFT code, with the learned potential PET-MAD choosing the steps (4 atoms): 14 s on 8 vCPUs (AMD EPYC).", "r²SCAN+rVV10 single point of a molecule in our DFT code, with a search for lower electronic states (4 atoms): 15 s on 8 vCPUs (AMD EPYC).", "r²SCAN+rVV10 search for saddles and their ends in our DFT code, with the learned potential PET-MAD choosing the steps, 2 runs (162 atoms): 458 to 1,056 s each on 16 vCPUs (AMD EPYC).", "rev-vdW-DF2 single point of a molecule in our DFT code, with a search for lower electronic states (4 atoms): 17 s on 8 vCPUs (AMD EPYC).", "RPBE single point of a molecule in our DFT code, with a search for lower electronic states (4 atoms): 9 s on 8 vCPUs (AMD EPYC).", "HSE06-D3(BJ) single point of a molecule in our DFT code, with a search for lower electronic states (4 atoms): 21 s on 8 vCPUs (AMD EPYC).", "ωB97M-V single point of a molecule in our DFT code, with a search for lower electronic states (4 atoms): 33 s on 8 vCPUs (AMD EPYC).", "rev-vdW-DF2 single point in our DFT code, with a search for lower electronic states, 2 runs (158 to 162 atoms): 65 to 108 s each on 16 vCPUs (AMD EPYC).", "RPBE single point in our DFT code, with a search for lower electronic states, 2 runs (158 to 162 atoms): 49 to 62 s each on 16 vCPUs (AMD EPYC).", "HSE06-D3(BJ) single point in our DFT code, with a search for lower electronic states, 2 runs (158 to 162 atoms): 29 s each on one H200.", "ωB97M-V single point in our DFT code, with a search for lower electronic states, 2 runs (158 to 162 atoms): 64 s each on one H200.", "r²SCAN+rVV10 force constants by finite differences in our DFT code, 4 runs (158 to 162 atoms): 332 to 1,093 s each on 16 vCPUs (AMD EPYC).", "r²SCAN+rVV10 force constants by finite differences in our DFT code (4 atoms): 60 s on 8 vCPUs (AMD EPYC).", "rev-vdW-DF2 single points on 2 structures in our DFT code, with a search for lower electronic states (162 atoms): 207 s on 16 vCPUs (AMD EPYC).", "RPBE single points on 2 structures in our DFT code, with a search for lower electronic states (162 atoms): 119 s on 16 vCPUs (AMD EPYC).", "HSE06-D3(BJ) single points on 2 structures in our DFT code, with a search for lower electronic states (162 atoms): 41 s on one H200.", "ωB97M-V single points on 2 structures in our DFT code, with a search for lower electronic states (162 atoms): 140 s on one H200."]}